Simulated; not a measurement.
{"material": "amorphous Lu₀.₆Zr₀.₄O₁.₇ on GaN", "family": "amorphous insulators on GaN and silicon carbide", "design": {"channel": "GaN", "host": "Lu", "guest": "Zr", "share": 0.4, "nitrogen": 0}, "what": "one cell of amorphous Lu₀.₆Zr₀.₄O₁.₇", "formula": "Lu22Zr15O63", "method": "Quenched from the melt with the learned potential PET-MAD, which also gave the vibrations, and relaxed with its cell in r²SCAN (our DFT code). The gap with vibrations is from one snapshot, so its difference from the gap at rest is noisy. A gap is at Γ. It passes over one filled level for every 20 anions, and up to as many empty ones that are spread over fewer than ten atoms. The optical permittivity is from r²SCAN in VASP.", "check_against_measurements": {"summary": "Barriers for holes were compared with 18 photoemission values from three groups, mostly of simple oxides on GaN. A change of insulator within one group's values was 0.63 eV off, against 1.03 eV for predicting no change, but among the metal oxides alone it was hardly better than predicting no change. Barriers for electrons failed the same check (1.6 eV off, no better than no change), and oxynitrides, the interface's own dipole and the other properties are unchecked.", "properties": {"barrier for holes": {"bar": "missed, with an error in a change of 0.63 eV, where 0.5 was allowed and predicting no change gives 1.03", "least_change_taken_as_resolved": "0.65 eV"}}, "failed": {"barrier for electrons": "an error in a change of 1.63 eV, against a bar of 0.50 and 1.60 for predicting no change"}}, "known_limit": "Against 12 measured cases on GaN and SiC, ten of this method's conduction edges were within about 0.8 eV, as often high as low. MgO's was about 3 eV too low, and that of an oxide of Al and Ti 1.5 eV too high. So a change in the barrier for electrons between insulators was no better than predicting none.", "caveats": ["By our own rule, a cell is partly crystallised if its cations' strongest Bragg peak is over half a perfect crystal's. Glassy ones have 0.15 to 0.4 of it, and some lie between.", "The hybrid's gaps of these glasses can miss those of real films by about 2 eV either way. Silica's is 9.9 eV against a measured 8.9 (Afanas'ev and Stesmans, 2000), and MgO's barriers on GaN are 2.3 eV for holes and 0.1 for electrons, against a measured 1.2 and 2.8 (Supardan and colleagues, 2019)."], "quench_ps": 15.0, "partly_crystallised": false, "density_g_cm3": 7.524, "optical_permittivity_zz": 3.952, "gap_ev": {"r2scan": 4.15, "hse06": 5.28, "dielectric_dependent_pbe0": 6.057, "dielectric_dependent_pbe0_with_vibrations": 5.712}, "cations": {"Lu": {"anions_around": 6.455, "median_bond_angstrom": 2.245}, "Zr": {"anions_around": 6.067, "median_bond_angstrom": 2.124}}, "largest_force_left_ev_angstrom": 0.051, "structure_from_learned_potential": {"lattice_angstrom": [[11.091, 0.0, 0.0], [0.0, 11.091, 0.0], [0.0, 0.0, 11.091]], "sites_fractional": [["Lu", 0.199, 0.1553, 0.5517], ["Lu", 0.1568, 0.6608, 0.7257], ["Lu", 0.977, 0.4425, 0.0349], ["Zr", 0.029, 0.9178, 0.7864], ["Zr", 0.1059, 0.6189, 0.2635], ["O", 0.9014, 0.8814, 0.1322], ["O", 0.6559, 0.5278, 0.3542], ["Lu", 0.5732, 0.7685, 0.9818], ["O", 0.2962, 0.9886, 0.5306], ["O", 0.9223, 0.2529, 0.0444], ["O", 0.2797, 0.7416, 0.5932], ["O", 0.8553, 0.183, 0.6172], ["O", 0.6592, 0.3323, 0.9921], ["Lu", 0.1693, 0.7627, 0.9829], ["O", 0.2876, 0.6209, 0.8905], ["O", 0.0203, 0.5696, 0.6234], ["O", 0.8065, 0.7074, 0.6889], ["O", 0.0859, 0.9494, 0.9659], ["Zr", 0.8988, 0.705, 0.5282], ["O", 0.7477, 0.8251, 0.9166], ["Zr", 0.8834, 0.1717, 0.445], ["O", 0.0154, 0.643, 0.1007], ["Lu", 0.3734, 0.5564, 0.0696], ["O", 0.4296, 0.7527, 0.3824], ["Lu", 0.2269, 0.3748, 0.8338], ["O", 0.733, 0.9501, 0.7056], ["Zr", 0.1076, 0.2598, 0.2806], ["Lu", 0.6564, 0.1103, 0.6005], ["O", 0.063, 0.098, 0.4277], ["O", 0.8405, 0.3486, 0.7998], ["O", 0.5158, 0.1575, 0.452], ["O", 0.7149, 0.762, 0.4728], ["O", 0.3056, 0.3837, 0.0174], ["O", 0.8281, 0.5598, 0.9583], ["O", 0.4626, 0.3652, 0.8384], ["Zr", 0.3645, 0.6085, 0.4927], ["Lu", 0.3643, 0.8768, 0.688], ["O", 0.8888, 0.1192, 0.2493], ["O", 0.0907, 0.4282, 0.2033], ["O", 0.5226, 0.6407, 0.5984], ["Lu", 0.4579, 0.5704, 0.7826], ["O", 0.219, 0.5507, 0.3968], ["O", 0.7452, 0.2849, 0.3512], ["O", 0.7384, 0.0772, 0.0628], ["O", 0.1318, 0.1304, 0.1554], ["Lu", 0.1224, 0.4375, 0.5269], ["Lu", 0.9587, 0.0583, 0.0656], ["Zr", 0.772, 0.241, 0.1547], ["O", 0.1553, 0.2029, 0.8846], ["O", 0.9029, 0.049, 0.865], ["Lu", 0.6082, 0.7141, 0.3049], ["O", 0.6334, 0.3174, 0.6087], ["O", 0.653, 0.5116, 0.7454], ["Lu", 0.6748, 0.512, 0.0788], ["O", 0.0341, 0.8056, 0.6274], ["O", 0.9618, 0.6101, 0.3722], ["O", 0.7553, 0.0452, 0.446], ["O", 0.4137, 0.1379, 0.0332], ["O", 0.4998, 0.4308, 0.1633], ["Zr", 0.3298, 0.8179, 0.221], ["Zr", 0.6324, 0.4929, 0.5554], ["Zr", 0.6512, 0.7959, 0.6529], ["O", 0.5563, 0.9573, 0.9744], ["O", 0.2282, 0.2837, 0.4056], ["O", 0.474, 0.7218, 0.1498], ["O", 0.2083, 0.8485, 0.8002], ["Lu", 0.8766, 0.5362, 0.7661], ["Zr", 0.7179, 0.0088, 0.8817], ["Lu", 0.8394, 0.461, 0.3559], ["Zr", 0.5429, 0.0359, 0.1353], ["O", 0.6206, 0.9174, 0.2641], ["O", 0.5104, 0.7719, 0.7894], ["O", 0.7161, 0.6966, 0.132], ["O", 0.8112, 0.5168, 0.5427], ["O", 0.4631, 0.4536, 0.4663], ["O", 0.1733, 0.7949, 0.3226], ["O", 0.6321, 0.1476, 0.7967], ["O", 0.9999, 0.74, 0.8701], ["O", 0.9851, 0.334, 0.4101], ["Lu", 0.9827, 0.2131, 0.7704], ["Lu", 0.8133, 0.933, 0.3008], ["Lu", 0.235, 0.0747, 0.0078], ["Zr", 0.6585, 0.3313, 0.797], ["O", 0.2418, 0.6656, 0.1439], ["O", 0.5331, 0.5793, 0.9603], ["O", 0.2805, 0.5129, 0.6561], ["O", 0.2965, 0.8863, 0.056], ["O", 0.8207, 0.424, 0.1673], ["O", 0.0626, 0.4712, 0.8607], ["Lu", 0.5443, 0.3181, 0.3489], ["Lu", 0.4663, 0.9821, 0.4238], ["O", 0.5311, 0.9322, 0.5955], ["Lu", 0.1125, 0.9008, 0.4742], ["O", 0.3945, 0.9905, 0.2448], ["Zr", 0.8709, 0.7374, 0.0231], ["Zr", 0.4713, 0.3058, 0.0233], ["O", 0.1314, 0.3, 0.6598], ["O", 0.0829, 0.0493, 0.6761], ["O", 0.5803, 0.2082, 0.1847], ["O", 0.938, 0.8495, 0.417]]}, "structure_after_r2scan": {"lattice_angstrom": [[11.101, 0.035, -0.014], [0.035, 11.206, 0.33], [-0.014, 0.33, 11.056]], "sites_fractional": [["Lu", 0.1943, 0.1608, 0.5486], ["Lu", 0.1531, 0.6626, 0.7359], ["Lu", 0.9809, 0.4447, 0.0403], ["Zr", 0.028, 0.9218, 0.786], ["Zr", 0.1092, 0.6188, 0.2668], ["O", 0.8937, 0.8813, 0.1305], ["O", 0.6569, 0.5217, 0.3555], ["Lu", 0.5701, 0.7695, 0.979], ["O", 0.2924, 0.9961, 0.5314], ["O", 0.9241, 0.2553, 0.0488], ["O", 0.2662, 0.7472, 0.5846], ["O", 0.8552, 0.1841, 0.6106], ["O", 0.6606, 0.3336, 0.9948], ["Lu", 0.1743, 0.7704, 0.9847], ["O", 0.2901, 0.632, 0.8966], ["O", 0.0157, 0.5794, 0.634], ["O", 0.802, 0.7068, 0.6861], ["O", 0.0894, 0.9548, 0.9649], ["Zr", 0.8978, 0.7033, 0.5279], ["O", 0.7458, 0.8244, 0.916], ["Zr", 0.887, 0.1617, 0.4398], ["O", 0.0109, 0.6424, 0.1111], ["Lu", 0.3709, 0.5557, 0.0724], ["O", 0.4261, 0.7362, 0.3789], ["Lu", 0.2266, 0.3774, 0.8318], ["O", 0.7232, 0.9511, 0.7053], ["Zr", 0.1162, 0.256, 0.2738], ["Lu", 0.6604, 0.1185, 0.5974], ["O", 0.0647, 0.0933, 0.4256], ["O", 0.8411, 0.3456, 0.7978], ["O", 0.518, 0.1689, 0.4601], ["O", 0.7191, 0.7593, 0.4641], ["O", 0.3068, 0.3856, 0.0169], ["O", 0.8309, 0.5623, 0.9594], ["O", 0.4668, 0.367, 0.8417], ["Zr", 0.3582, 0.603, 0.5016], ["Lu", 0.3607, 0.8708, 0.6805], ["O", 0.8815, 0.1087, 0.2481], ["O", 0.1006, 0.4297, 0.202], ["O", 0.5197, 0.6415, 0.6003], ["Lu", 0.4597, 0.5697, 0.7861], ["O", 0.2144, 0.5397, 0.4088], ["O", 0.7479, 0.2792, 0.352], ["O", 0.7338, 0.0828, 0.0568], ["O", 0.1306, 0.1284, 0.1525], ["Lu", 0.0857, 0.4501, 0.5229], ["Lu", 0.9587, 0.058, 0.0654], ["Zr", 0.7713, 0.2386, 0.1537], ["O", 0.1556, 0.2064, 0.8814], ["O", 0.9014, 0.0503, 0.8638], ["Lu", 0.6055, 0.7116, 0.3026], ["O", 0.6347, 0.3243, 0.6097], ["O", 0.6547, 0.5093, 0.7484], ["Lu", 0.6773, 0.5114, 0.0771], ["O", 0.0268, 0.8143, 0.631], ["O", 0.972, 0.5918, 0.3868], ["O", 0.7594, 0.0366, 0.4518], ["O", 0.4174, 0.1407, 0.0271], ["O", 0.5015, 0.4281, 0.1666], ["Zr", 0.3344, 0.8156, 0.2224], ["Zr", 0.6329, 0.4986, 0.557], ["Zr", 0.6488, 0.8004, 0.6485], ["O", 0.5574, 0.9572, 0.9723], ["O", 0.249, 0.2582, 0.3819], ["O", 0.474, 0.7196, 0.1483], ["O", 0.2075, 0.8515, 0.796], ["Lu", 0.8692, 0.5346, 0.7699], ["Zr", 0.7183, 0.0072, 0.8808], ["Lu", 0.8382, 0.4537, 0.357], ["Zr", 0.5476, 0.0361, 0.1297], ["O", 0.6212, 0.9114, 0.2582], ["O", 0.5119, 0.7724, 0.7843], ["O", 0.7141, 0.6901, 0.1315], ["O", 0.8148, 0.5115, 0.5456], ["O", 0.4642, 0.4592, 0.4703], ["O", 0.1757, 0.7903, 0.3208], ["O", 0.6329, 0.1485, 0.7932], ["O", 0.0021, 0.7481, 0.8797], ["O", 0.9906, 0.3255, 0.4051], ["Lu", 0.9827, 0.2139, 0.766], ["Lu", 0.8097, 0.9271, 0.3063], ["Lu", 0.2373, 0.0756, 0.0088], ["Zr", 0.6589, 0.3283, 0.7993], ["O", 0.2443, 0.6663, 0.1479], ["O", 0.5319, 0.5807, 0.9632], ["O", 0.2879, 0.5223, 0.6752], ["O", 0.3023, 0.8883, 0.0524], ["O", 0.8227, 0.42, 0.1694], ["O", 0.0657, 0.4772, 0.8629], ["Lu", 0.5471, 0.3295, 0.3491], ["Lu", 0.4553, 0.0068, 0.421], ["O", 0.5269, 0.9267, 0.5796], ["Lu", 0.1204, 0.8929, 0.4735], ["O", 0.3955, 0.9872, 0.2411], ["Zr", 0.8702, 0.7391, 0.0273], ["Zr", 0.4717, 0.3076, 0.0276], ["O", 0.1284, 0.3091, 0.6514], ["O", 0.0817, 0.0595, 0.6799], ["O", 0.5781, 0.2033, 0.1908], ["O", 0.9479, 0.8385, 0.4085]]}, "run_times": ["r²SCAN and HSE06 on the channel's crystal in our DFT code (4 atoms): 11 s on 16 vCPUs (Intel Xeon).", "melt, quench and vibrations of the glass with PET-MAD, 6 runs (100 atoms): 1,894 to 2,668 s each on 4 vCPUs (AMD EPYC).", "r²SCAN relaxation of the glass in our DFT code, 6 runs (100 atoms): 216 to 602 s each on 16 vCPUs (AMD EPYC).", "levels of the glass in our DFT code, once with HSE06 and twice with dielectric-dependent PBE0, 6 runs (100 atoms): 391 to 844 s each on 16 vCPUs (AMD EPYC, Intel Xeon).", "melt and quench of the insulator on the channel with PET-MAD, 10 runs (285 atoms): 1,438 to 1,776 s each on 16 vCPUs (AMD EPYC).", "r²SCAN relaxation of the stack in our DFT code, 10 runs (375 atoms): 479 to 1,778 s each on 16 vCPUs (AMD EPYC, Intel Xeon)."]}